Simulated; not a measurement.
{"formula": "ZnS", "space_group": "P3m1", "property": "effective masses", "method": {"name": "r²SCAN without spin–orbit coupling or phonons, as the bare bands' conductivity masses, averaged over each edge's carriers at 300 K", "program": "The DFT code and BoltzTraP2 26.3.1", "known_error": "In our tests against HSE06 with spin–orbit coupling, r²SCAN's mean masses were 8% off for the electrons of 12 semiconductors and 13% off for the holes of nine, which were mostly too light."}, "notes": ["A carrier's mass is the harmonic mean over directions.", "The distance to the next band is the least at one k-point, among the states within 0.1 eV of the edge.", "Spin–orbit coupling splits a degenerate valence top, and can make the holes' density-of-states mass lighter.", "The remaining notes are on the crystal's structure and ground state.", "The gap in r²SCAN is typically 20 to 30% too narrow, by our tests."], "structure": {"cell": {"a": 3.81, "c": 62.288}, "sites": [["Zn", "1a", 0, 0, 0], ["Zn", "1a", 0, 0, 0.1001], ["Zn", "1a", 0, 0, 0.2001], ["Zn", "1a", 0, 0, 0.3501], ["Zn", "1a", 0, 0, 0.5], ["Zn", "1a", 0, 0, 0.7], ["Zn", "1a", 0, 0, 0.8001], ["Zn", "1b", "1/3", "2/3", 0.1501], ["Zn", "1b", "1/3", "2/3", 0.3], ["Zn", "1b", "1/3", "2/3", 0.4001], ["Zn", "1b", "1/3", "2/3", 0.55], ["Zn", "1b", "1/3", "2/3", 0.65], ["Zn", "1b", "1/3", "2/3", 0.85], ["Zn", "1b", "1/3", "2/3", 0.9501], ["Zn", "1c", "2/3", "1/3", 0.05], ["Zn", "1c", "2/3", "1/3", 0.2501], ["Zn", "1c", "2/3", "1/3", 0.4501], ["Zn", "1c", "2/3", "1/3", 0.6], ["Zn", "1c", "2/3", "1/3", 0.75], ["Zn", "1c", "2/3", "1/3", 0.9], ["S", "1a", 0, 0, 0.0626], ["S", "1a", 0, 0, 0.1627], ["S", "1a", 0, 0, 0.3125], ["S", "1a", 0, 0, 0.4625], ["S", "1a", 0, 0, 0.6625], ["S", "1a", 0, 0, 0.7626], ["S", "1a", 0, 0, 0.9625], ["S", "1b", "1/3", "2/3", 0.1126], ["S", "1b", "1/3", "2/3", 0.2626], ["S", "1b", "1/3", "2/3", 0.3626], ["S", "1b", "1/3", "2/3", 0.5125], ["S", "1b", "1/3", "2/3", 0.6126], ["S", "1b", "1/3", "2/3", 0.8125], ["S", "1b", "1/3", "2/3", 0.9126], ["S", "1c", "2/3", "1/3", 0.0125], ["S", "1c", "2/3", "1/3", 0.2126], ["S", "1c", "2/3", "1/3", 0.4126], ["S", "1c", "2/3", "1/3", 0.5625], ["S", "1c", "2/3", "1/3", 0.7125], ["S", "1c", "2/3", "1/3", 0.8625]], "relaxed_in": "r²SCAN", "starting_structure": "a calculated one from the Materials Project"}, "values": {"electron_mass_mₑ": 0.21, "electron_masses_by_direction_mₑ": {"in the ab plane": 0.21, "along c": 0.23}, "electron_density_of_states_mass_mₑ": 0.2, "effective_density_of_conduction_states_at_300_K_per_cm3": 2.3e+18, "conduction_bottom_at": "Γ", "distance_to_the_next_conduction_band_eV": 0.01, "hole_mass_mₑ": 1.3, "hole_masses_by_direction_mₑ": {"in the ab plane": 1.1, "along c": 2.0}, "hole_density_of_states_mass_mₑ": 1.8, "effective_density_of_valence_states_at_300_K_per_cm3": 6.3e+19, "valence_top_at": "Γ", "distance_to_the_next_valence_band_eV": 0.0}, "measured": ["Measured on ZnS (hexagonal (C6v)): electron mass 0.28 m_e (single crystal).", "Measured on ZnS (wurtzite, P63mc): electron mass 0.28 m_e (in the basal plane).", "Measured on ZnS (wurtzite, P63mc): electron mass 0.28 m_e (along c).", "Measured on ZnS (phase not stated): electron mass 0.28 m_e (300 K).", "Measured on ZnS (wurtzite, P63mc): electron mass 0.27 m_e (in the basal plane).", "Measured on ZnS (phase not stated): hole mass 0.59 m_e.", "Measured on ZnS (α, P63mc): hole mass 0.5 m_e (in the basal plane).", "Measured on ZnS (hexagonal): hole mass 1.4 m_e (along c, heavy hole).", "Measured on ZnS (phase not stated): hole mass 0.58 m_e (300 K, zincblende and wurtzite not distinguished).", "Measured on ZnS (wurtzite, P63mc): hole mass 1.4 m_e (along c)."], "ground_state": {"method": "r²SCAN", "program": "dft", "energy_above_hull_meV_per_atom": 0, "magnetic_order": "none"}, "notes_on_the_results": {"notes": ["Two bands meet at the valence top, to within 5 meV."]}, "run_times": {"this_property": ["r²SCAN single point with band energies, 8 runs (40 atoms, 36 k-points): from 27 s (bands at 16 k-points) to 3.2 min (bands at 160 k-points) on 16 vCPUs, summing to 13 min.", "BoltzTraP2, band interpolation and Boltzmann transport (40 atoms, 29 bands, 137 irreducible k-points): 22 s on 4 vCPUs (AMD EPYC).", "Together these used 3.5 vCPU-hours."]}}